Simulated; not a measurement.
{"formula": "Mg14ZnSi", "space_group": "Amm2", "property": "orbital make-up of the electronic states", "method": {"name": "r²SCAN, with Löwdin's projections of the states", "program": "our DFT code", "known_error": "In our tests on 61 crystals, our DFT code and VASP agreed within 0.05 eV on a centre and 1 point on a share nine times in ten, but another choice of orbitals often changes a share by 10 to 60% of itself, and typically moves a centre by 0.1 eV, or by 0.3 for an early metal's d and 0.7 for a metal's p."}, "notes": ["Our DFT code projects the states on free atoms' orbitals, made orthogonal by Löwdin's method, and our own script averages over energy, so counts and shares are approximate.", "A shell's centre is the mean energy of the middle 80% of its filled states, over all its element's atoms, and its marks are the means around their 10% and 90% points. Its count includes its share of the bonds, so a formally empty shell has one too.", "In our tests against measurement (in arXiv:1505.05245 and arXiv:2007.11150), r²SCAN put the d states of Zn and Cd 1.6 to 3.2 eV too high.", "Energies are from the Fermi level, and states are counted down to −17 eV. A shell may have gaps between its marks, so its centre is a mean and needn't be a level. Weight in a distant band can pull a mark far out, and the centre too.", "Densities of states are of both spins, and are converged to about 5%, except beside narrow peaks and in dips. Those at the Fermi level are averaged over about 0.1 eV, so beside a steep edge they take in its tail."], "caution": "Some of these results are doubtful; see the notes after them.", "values": {"filled_shells": {"Zn 3d": {"electrons_per_atom": 10.0, "centre_eV": -7.44, "lower_mark_eV": -7.5, "upper_mark_eV": -7.4}, "Si 3p": {"electrons_per_atom": 4.1, "centre_eV": -2.81, "lower_mark_eV": -5.4, "upper_mark_eV": -0.7}}, "states_at_the_fermi_level_per_eV_per_atom": 0.4, "mean_states_per_eV_per_atom_in_ranges_from_the_fermi_level": {"−1.5 to 0 eV": 0.36, "−0.3 to 0 eV": 0.39, "0 to 0.3 eV": 0.36, "0 to 1.5 eV": 0.4}, "shares_at_the_fermi_level_percent": {"Si 3p": 11, "the rest": 89}, "states_at_the_fermi_level_per_eV_per_atom_of_its_element": {"Zn 3d": 0.008, "Si 3p": 0.69}}, "structure": {"cell": {"a": 9.971, "b": 6.371, "c": 10.698}, "sites": [["Mg", "2a", 0, 0, -0.0001], ["Mg", "2a", 0, 0, 0.5], ["Mg", "4c", 0.2515, 0, 0.1712], ["Mg", "4c", 0.2528, 0, 0.6713], ["Mg", "4d", 0, 0.2494, 0.7539], ["Mg", "4e", 0.5, 0.2492, 0.2401], ["Mg", "8f", 0.2705, 0.2502, 0.4255], ["Zn", "2b", 0.5, 0, 0.0056], ["Si", "2b", 0.5, 0, 0.5058]], "relaxed_in": "r²SCAN", "starting_structure": "a calculated one from the Alexandria database"}, "ground_state": {"method": "r²SCAN", "program": "our DFT code", "energy_above_hull_meV_per_atom": 87, "magnetic_order": "none"}, "notes_on_the_results": {"notes": ["Within 1.5 eV of the Fermi level the density of states, per eV and atom and averaged over about 0.1 eV, is highest (0.47) at +0.90 eV. Within 1.5 eV of the Fermi level it is lowest (0.30) at −0.80 eV.", "The rest of the states lies in shells that aren't named, such as most elements' outer s, or in no orbital, as between the atoms. At the Fermi level it is so large that the named shells are a poor description. Most metals' empty p shells aren't projected on, so their neighbours' counts and shares take in part of that weight."]}, "run_times": {"this_property": ["Our DFT code, r²SCAN single point with density of states (16 atoms, 196 k-points, 1,008-point k-mesh for the density of states): 51 s on 16 vCPUs (AMD EPYC)."]}}